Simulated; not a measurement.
{"formula": "Sc3NiC4", "space_group": "Immm", "property": "Bader charges", "method": {"name": "r²SCAN, with Bader's analysis of the density", "program": "our DFT code", "known_error": "In our tests on over 100 crystals, our DFT code's and VASP's mean charges of an element differed by 0.01 e in the median, and by about 0.3 e at most, in perchlorates, where our DFT code's match a calculation with all the electrons."}, "notes": ["A Bader charge is not an oxidation state: in a salt it's usually smaller, and in an alloy it also counts how the atoms share the space.", "Our own script averages the atoms' charges, and gives any maximum of the density on a bond between two like atoms of a non-metal or metalloid to those atoms.", "Electrons between the atoms, as in an electride, count as an atom's unless the density has a maximum there."], "structure": {"cell": {"a": 3.446, "b": 4.352, "c": 11.843}, "sites": [["Sc", "2a", 0, 0, 0], ["Sc", "4j", 0.5, 0, 0.3126], ["Ni", "2c", 0.5, 0.5, 0], ["C", "8l", 0, 0.3329, 0.3759]], "relaxed_in": "r²SCAN", "starting_structure": "a calculated one from the Materials Project"}, "values": {"mean_charges_e": {"Sc": 1.67, "Ni": 0.07, "C": -1.27}, "mean_basin_volumes_Å3": {"Sc": 9.5, "Ni": 12.0, "C": 12.1}}, "ground_state": {"method": "r²SCAN", "program": "our DFT code", "energy_above_hull_meV_per_atom": 0, "magnetic_order": "none"}, "run_times": {"this_property": ["Our DFT code, r²SCAN single point with Bader charges (8 atoms, 1,125 k-points): 34 s on 4 vCPUs (Intel Xeon)."]}}